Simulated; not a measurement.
{"formula": "Hf2Fe2Ir2ZnAl", "space_group": "P-4m2", "property": "Bader charges", "method": {"name": "r²SCAN, with Bader's analysis of the density", "program": "our DFT code", "known_error": "In our tests on over 100 crystals, our DFT code's and VASP's mean charges of an element differed by 0.01 e in the median, and by about 0.3 e at most, in perchlorates, where our DFT code's match a calculation with all the electrons."}, "notes": ["A Bader charge is not an oxidation state: in a salt it's usually smaller, and in an alloy it also counts how the atoms share the space.", "Our own script averages the atoms' charges, and gives any maximum of the density on a bond between two like atoms of a non-metal or metalloid to those atoms.", "Electrons between the atoms, as in an electride, count as an atom's unless the density has a maximum there.", "The values leave out spin–orbit coupling.", "The remaining notes are on the crystal's structure and ground state.", "r²SCAN puts the magnetic metals Cr, Fe and Co too low in energy beside many of their compounds, so one that has been made can seem unstable, most of all where that element is among its competing phases.", "r²SCAN can give a metal moments that are too large, or that the real one lacks, and can choose the wrong order."], "values": {"mean_charges_e": {"Hf": 1.61, "Fe": -0.24, "Ir": -2.34, "Zn": 0.16, "Al": 1.77}, "mean_basin_volumes_Å3": {"Hf": 12.4, "Fe": 14.0, "Ir": 24.5, "Zn": 12.5, "Al": 6.6}}, "structure": {"cell": {"a": 4.471, "c": 6.041}, "sites": [["Hf", "1a", 0, 0, 0], ["Hf", "1c", 0.5, 0.5, 0.5], ["Fe", "2g", 0, 0.5, 0.251], ["Ir", "2g", 0, 0.5, 0.7409], ["Zn", "1b", 0.5, 0.5, 0], ["Al", "1d", 0, 0, 0.5]], "relaxed_in": "r²SCAN", "starting_structure": "a calculated one from the Open Quantum Materials Database"}, "ground_state": {"method": "r²SCAN", "program": "our DFT code", "energy_above_hull_meV_per_atom": 146, "magnetic_order": "antiferromagnetic"}, "run_times": {"this_property": ["Our DFT code, r²SCAN single point with Bader charges (16 atoms, 384 k-points, spin-polarised): 1.7 min on 16 vCPUs (Intel Xeon)."]}}